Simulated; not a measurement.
{"formula": "NbPd4In", "space_group": "C2/m", "property": "orbital make-up of the electronic states", "method": {"name": "r²SCAN, with Löwdin's projections of the states", "program": "our DFT code", "known_error": "In our tests on 61 crystals, our DFT code and VASP agreed within 0.05 eV on a centre and 1 point on a share nine times in ten, but another choice of orbitals often changes a share by 10 to 60% of itself, and typically moves a centre by 0.1 eV, or by 0.3 for an early metal's d and 0.7 for a metal's p."}, "notes": ["Our DFT code projects the states on free atoms' orbitals, made orthogonal by Löwdin's method, and our own script averages over energy, so counts and shares are approximate.", "A shell's centre is the mean energy of the middle 80% of its filled states, over all its element's atoms, and its marks are the means around their 10% and 90% points. Its count includes its share of the bonds, so a formally empty shell has one too.", "Energies are from the Fermi level, and states are counted down to −12 eV, or −17 for Nb 4d, In 5s and In 5p. A shell may have gaps between its marks, so its centre is a mean and needn't be a level. Weight in a distant band can pull a mark far out, and the centre too.", "Densities of states are of both spins, and are converged to about 5%, except beside narrow peaks and in dips. Those at the Fermi level are averaged over about 0.1 eV, so beside a steep edge they take in its tail.", "The rest of the states lies in shells that aren't named, such as most elements' outer s, or in no orbital, as between the atoms. Most metals' empty p shells aren't projected on, so their neighbours' counts and shares take in part of that weight.", "These states are calculated without spin–orbit coupling, which would split In 5p."], "values": {"filled_shells": {"Nb 4d": {"electrons_per_atom": 4.0, "centre_eV": -2.62, "lower_mark_eV": -5.0, "upper_mark_eV": -0.3}, "Pd 4d": {"electrons_per_atom": 9.3, "centre_eV": -3.14, "lower_mark_eV": -4.9, "upper_mark_eV": -1.4}, "In 5s": {"electrons_per_atom": 1.0, "centre_eV": -6.58, "lower_mark_eV": -8.6, "upper_mark_eV": -1.9}, "In 5p": {"electrons_per_atom": 2.2, "centre_eV": -3.61, "lower_mark_eV": -6.7, "upper_mark_eV": -0.7}}, "states_at_the_fermi_level_per_eV_per_atom": 0.49, "mean_states_per_eV_per_atom_in_ranges_from_the_fermi_level": {"−1.5 to 0 eV": 0.8, "−0.3 to 0 eV": 0.5, "0 to 0.3 eV": 0.58, "0 to 1.5 eV": 0.5}, "shares_at_the_fermi_level_percent": {"Nb 4d": 43, "Pd 4d": 33, "In 5p": 10, "In 5s": 2, "the rest": 12}, "states_at_the_fermi_level_per_eV_per_atom_of_its_element": {"Nb 4d": 1.27, "Pd 4d": 0.25, "In 5s": 0.059, "In 5p": 0.28}}, "structure": {"cell": {"a": 9.405, "b": 2.947, "c": 7.589, "beta": 113.86}, "sites": [["Nb", "2a", 0, 0, 0], ["Pd", "4i", 0.3313, 0, 0.1627], ["Pd", "4i", 0.3383, 0, 0.6723], ["In", "2c", 0, 0, 0.5]], "relaxed_in": "r²SCAN", "starting_structure": "a calculated one from the Alexandria database"}, "ground_state": {"method": "r²SCAN", "program": "our DFT code", "energy_above_hull_meV_per_atom": 61, "magnetic_order": "none"}, "notes_on_the_results": {"notes": ["Within 1.5 eV of the Fermi level the density of states, per eV and atom and averaged over about 0.1 eV, is highest (1.58) at the lower end of that range. Within 1.5 eV of the Fermi level it is lowest (0.39) at +0.55 eV."]}, "run_times": {"this_property": ["Our DFT code, r²SCAN single point with density of states (6 atoms, 13×13×13 k-mesh, 24×24×24 k-mesh for the density of states): 88 s on 16 vCPUs (AMD EPYC)."]}}